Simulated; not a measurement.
{"material": "amorphous Si₇₉N₁₁C₁₀ at 2.364 g/cm³", "nominal_atomic_percent": {"C": 10.0, "N": 11.0, "Si": 79.0}, "how_its_cells_were_made": "Learned potentials (NEPs) cooled 6 melts of about 100 atoms (starting temperature 3100 to 3500 K) at 6.7 to 120 K/ps, at the stated density. Of several coolings of each, the amorphous one of lowest energy was annealed by the learned potential PET-MAD. The amorphous ones were 1 from NEP89 and 5 from the NEP fitted to PBEsol. VASP, in r²SCAN+rVV10 without spin, then relaxed each glass's atoms at 0 K. Springs hindered gas molecules from forming while it was hot. The density is an input. So fast a quench leaves far more dangling bonds than a real film has, and the composition may really crystallise or unmix.", "cell": "Number 6 of 6. One cell's values scatter about the glass's.", "atoms_in_the_cell": {"C": 10, "N": 12, "Si": 81}, "structure": {"method": "A learned potential's quench, last relaxed in r²SCAN+rVV10 by our DFT code.", "cubic_cell_side_angstrom": 12.165, "positions_angstrom": {"C": [[5.36, 3.0, 1.12], [9.15, 0.31, 7.6], [7.03, 8.87, 5.91], [5.8, 2.23, 2.15], [8.96, 11.02, 7.77], [7.14, 2.63, 6.73], [7.8, 8.6, 8.9], [7.95, 7.19, 8.1], [7.19, 8.53, 10.36], [9.66, 2.85, 8.63]], "N": [[10.79, 4.61, 10.94], [11.9, 6.38, 9.09], [6.7, 9.88, 0.87], [4.57, 1.49, 10.85], [1.01, 8.54, 10.23], [7.45, 1.5, 9.88], [9.64, 7.16, 10.54], [9.65, 7.64, 5.37], [7.49, 5.76, 5.71], [6.33, 11.49, 11.28], [5.12, 0.13, 8.93], [10.82, 8.66, 8.4]], "Si": [[4.77, 0.03, 6.02], [7.51, 2.64, 2.89], [11.49, 6.71, 2.57], [5.52, 7.67, 10.22], [0.7, 6.02, 5.81], [9.45, 7.8, 8.97], [11.01, 9.68, 0.63], [8.11, 1.79, 8.24], [5.47, 11.09, 0.58], [8.51, 1.17, 1.39], [6.19, 5.85, 4.53], [1.32, 6.98, 1.35], [6.72, 5.78, 8.56], [1.48, 3.37, 2.57], [0.25, 8.0, 8.73], [12.15, 1.62, 12.12], [4.45, 9.17, 3.33], [3.08, 2.52, 7.98], [3.74, 7.83, 6.98], [3.62, 0.85, 9.48], [9.92, 0.68, 5.78], [11.12, 6.29, 10.66], [6.0, 0.66, 10.29], [1.64, 2.26, 6.01], [3.43, 11.45, 3.32], [12.04, 5.15, 7.85], [0.11, 3.73, 11.23], [3.11, 4.69, 9.11], [1.9, 11.45, 1.63], [5.35, 8.14, 5.27], [9.76, 9.14, 4.38], [7.44, 9.95, 7.61], [0.23, 8.0, 11.73], [11.41, 2.96, 3.36], [10.52, 0.54, 10.85], [2.52, 0.04, 5.35], [10.77, 6.38, 4.8], [10.14, 3.97, 7.19], [7.57, 9.89, 4.39], [1.64, 11.88, 9.98], [6.63, 9.03, 2.36], [9.92, 8.35, 2.18], [7.81, 4.45, 6.84], [2.22, 4.23, 4.74], [2.33, 9.7, 10.32], [10.4, 10.33, 8.72], [1.53, 4.8, 0.64], [7.95, 7.26, 1.58], [5.35, 0.4, 2.48], [8.11, 7.35, 6.22], [7.84, 1.73, 5.1], [0.9, 10.63, 6.15], [4.15, 9.09, 8.88], [3.25, 9.99, 0.32], [4.0, 2.53, 12.1], [1.43, 8.21, 6.65], [0.15, 11.69, 8.18], [9.38, 3.76, 10.31], [4.79, 6.51, 0.07], [3.46, 7.95, 1.57], [10.61, 1.14, 8.6], [6.53, 12.01, 4.44], [2.11, 1.56, 1.08], [8.1, 7.12, 11.35], [7.42, 10.11, 11.44], [8.62, 1.81, 11.28], [3.44, 4.72, 11.43], [4.47, 5.67, 7.5], [9.74, 10.56, 11.05], [6.22, 4.63, 0.62], [10.8, 1.27, 1.85], [10.07, 4.89, 3.1], [11.41, 2.5, 5.71], [5.33, 10.93, 7.92], [7.62, 5.14, 2.58], [4.5, 4.41, 5.44], [11.2, 10.96, 4.68], [1.09, 3.54, 9.03], [7.37, 4.97, 10.72], [11.79, 11.3, 2.28], [5.23, 2.38, 6.5]]}}, "density": {"method": "It's an input.", "g_per_cm3": 2.36}, "pressure": {"method": "The static pressure at that density, in r²SCAN+rVV10 by our DFT code.", "known_error": "It was within 1.5 GPa of VASP's in 19 films. It depends on the quench, and isn't a prediction of a deposited film's stress.", "gpa": -2.3}, "thermal_conductivity": {"method": "Calculated by the harmonic theory of Allen and Feldman, in r²SCAN+rVV10 without spin, by our plane-wave PAW DFT code. That relaxed the cell's atoms again at its volume, to 0.003 eV/Å, and found its force constants by perturbation theory, at 500 eV and the k-point (¼, ¼, ¼). They were interpolated to 4×4×4 wavevectors. The long-ranged forces of the Born charges are left out in this cell, where the filled and empty levels at that k-point, which may be a defect's, lie within 0.5 eV, and the levels there are smeared by 0.05 eV. A mode's diffusivity sums its couplings to the others by the heat flux, and we gave that sum's delta function a Gaussian's standard deviation of 1.2 meV, which is four spacings of the lower half of the modes. The modes have Bose–Einstein statistics, and the structure is frozen at every temperature. Anharmonicity, the long free paths of sound waves, any electrons' heat and a film's interfaces are left out.", "known_error": "It failed its check, and can read far too low. For 17 films of silicon nitride, silicon and carbon at room temperature, it gave a median 0.7 of the measured value, and 0.4 to 1.0 for eight in ten. It told them apart no better than one constant does. Hydrogenated silicon came out at a third of the measured value, and a bulk diamond-like carbon at under a tenth. Three carbon films read 0.8 to 1.5 at room temperature, and 0.4 to 0.9 at 100 K.", "cautions": ["Some of these results are doubtful; see the notes after them."], "at_300_k_w_per_m_k": 0.764, "along_x_y_and_z_at_300_k_w_per_m_k": [0.817, 0.774, 0.7], "by_temperature_w_per_m_k": {"100 K": 0.427, "150 K": 0.582, "200 K": 0.674, "250 K": 0.729, "300 K": 0.764, "400 K": 0.803, "500 K": 0.822, "600 K": 0.834}, "notes_on_the_results": {"cautions": ["In this cell, halving or doubling the Gaussian changes the value at 100 K by 16%."]}}, "run_times": ["r²SCAN+rVV10 relaxation, perturbation theory and Allen–Feldman sums in our DFT code (103 atoms): 502 s on 16 vCPUs (AMD EPYC)."]}